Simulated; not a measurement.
{"material": "Pt(111) on Pd₂Si(10−11) (Fe₂P structure)", "family": "metal films on ceramics with which they would react", "design": {"metal": "Pt(111)", "substrate": "Pd2Si(10-11)"}, "interface": "Pt(111) on Pd₂Si(10−11) (Fe₂P structure)", "metal_structure": "fcc", "model": "A clean film on a clean face, at 0 K. It is strained to a common cell with at least six of its atoms to a layer, and never to a smaller one or a multiple of that, even where the two lattices match, so it usually meets the face at many different sites. The work of adhesion is the work to part them, or twice the metal's surface energy if that is less. The contact angle follows from it by the Young–Dupré equation.", "method": "r²SCAN+rVV10 with PAW at 450 eV, in the DFT code. The learned potential PET-MAD searched for the face's reconstruction and the film's placing, and DFT relaxed the lowest that it found, with the ceramic's lower half held and the film's outer layers rigid. There is no dipole correction. Each material's crystal and surface energy, and an insulator's band edges, were calculated once beforehand, and aren't among this design's timed runs.", "check_against_measurements": {"summary": "This method failed its check. On 45 pairs that would react, changes in the work of adhesion were 1.3 J/m² from those of liquid drops, mostly read at second hand, where 0.45 was allowed and predicting none gives 0.94. Under half of the large changes had the right sign. The drops' works were divided by 0.78, for temperature. A real drop lies on the products of its reaction, while this film lies on the unreacted crystal. The angle was not scored, and the height and any barrier are unchecked.", "properties": {}}, "caution": "Some of these results are doubtful; see the notes after them.", "work_of_adhesion_J_per_m2": 3.29, "work_to_part_J_per_m2": 3.29, "work_to_part_before_sides_relax_J_per_m2": 4.28, "work_to_part_by_PET_MAD_J_per_m2": 2.64, "given_back_as_sides_relax_J_per_m2": {"film": 0.51, "ceramic": 0.48}, "contact_angle_degrees": 55, "metal_surface_energy_J_per_m2": 2.1, "ceramic_surface_energy_mean_of_both_faces_J_per_m2": 1.93, "first_layer_above_highest_ceramic_atom_angstrom": 1.83, "first_layer_to_nearest_ceramic_atom": {"Pt–Pd": {"least_angstrom": 2.55, "mean_angstrom": 2.72, "film_atoms": 13, "film_atoms_near_the_least": 13, "near_means_within_angstrom": 0.35}, "Pt–Si": {"least_angstrom": 2.31, "mean_angstrom": 2.77, "film_atoms": 13, "film_atoms_near_the_least": 10, "near_means_within_angstrom": 0.35}}, "in_the_top_angstrom_of_a_cell_of_the_bare_face": "2 Pd and 2 Si", "area_angstrom2": 85.1, "film_principal_strains": [0.0334, -0.0505], "angle_as_laid_between_film_shortest_in_plane_bond_and_face_shortest_repeat_degrees": 10.5, "k_mesh": [4, 2, 1], "crystals": ["Pd₂Si is indexed in P-62m, with a = 6.460 Å, c = 3.479 Å, as DFT relaxed it. It started from the Crystallography Open Database's entry 9017376, which PET-MAD relaxed first."], "structure_relaxed_by_PET_MAD": {"cell_angstrom": [[-4.493, 5.801, 0.0], [-10.181, -5.801, 0.0], [0.0, 0.0, 27.941]], "elements": ["Pd", "Pd", "Pd", "Pd", "Pd", "Pd", "Si", "Si", "Pd", "Pd", "Si", "Si", "Si", "Si", "Pd", "Pd", "Pd", "Pd", "Pd", "Pd", "Pd", "Pd", "Pd", "Pd", "Si", "Si", "Pd", "Pd", "Si", "Si", "Si", "Si", "Pd", "Pd", "Pd", "Pd", "Pd", "Pd", "Pd", "Pd", "Pd", "Pd", "Si", "Si", "Pd", "Pd", "Si", "Si", "Si", "Si", "Pd", "Pd", "Pd", "Pd", "Pt", "Pt", "Pt", "Pt", "Pt", "Pt", "Pt", "Pt", "Pt", "Pt", "Pt", "Pt", "Pt", "Pt", "Pt", "Pt", "Pt", "Pt", "Pt", "Pt", "Pt", "Pt", "Pt", "Pt", "Pt", "Pt", "Pt", "Pt", "Pt", "Pt", "Pt", "Pt", "Pt", "Pt", "Pt", "Pt", "Pt", "Pt", "Pt", "Pt", "Pt", "Pt", "Pt", "Pt", "Pt", "Pt", "Pt", "Pt", "Pt", "Pt", "Pt", "Pt"], "positions_angstrom": [[-10.584, -0.358, 5.5], [-3.247, -0.358, 5.5], [-5.583, 1.277, 5.825], [-8.427, -4.524, 5.825], [-11.185, -4.386, 6.166], [-8.341, 1.415, 6.166], [-9.874, -2.426, 6.376], [-7.03, 3.374, 6.376], [-12.352, -1.913, 6.878], [-5.015, -1.913, 6.878], [-3.288, 1.673, 6.707], [-10.625, 1.673, 6.707], [-14.265, -0.186, 7.255], [-6.928, -0.186, 7.255], [-4.877, 3.381, 7.457], [-7.721, -2.42, 7.457], [-9.458, -0.333, 8.05], [-2.121, -0.333, 8.05], [-4.834, 0.491, 8.306], [-12.172, 0.491, 8.306], [-10.018, -3.676, 8.591], [-7.174, 2.124, 8.591], [-2.618, 2.236, 9.062], [-9.955, 2.236, 9.062], [-11.46, -1.576, 9.264], [-4.123, -1.576, 9.264], [-3.882, 4.64, 9.771], [-6.791, -1.062, 9.68], [-4.954, 2.439, 9.865], [-7.769, -3.33, 9.812], [-1.301, 0.536, 10.24], [-8.639, 0.578, 10.292], [-9.48, -1.702, 10.553], [-6.629, 4.066, 10.607], [-3.706, 0.557, 10.943], [-11.14, 0.563, 11.055], [-6.519, 1.275, 11.252], [-9.396, -4.501, 11.071], [-11.77, -3.136, 11.671], [-8.926, 2.616, 11.693], [-4.341, 2.892, 12.328], [-7.151, -2.582, 12.15], [-13.227, -0.876, 12.076], [-5.364, -0.99, 11.664], [-8.729, -0.14, 12.731], [-0.886, -0.282, 12.668], [-9.528, -2.556, 12.918], [-6.456, 2.893, 13.563], [-2.394, 1.446, 13.559], [-10.561, 1.333, 13.464], [-11.321, -1.063, 13.385], [-3.509, -0.961, 13.248], [-6.149, 0.014, 13.553], [-8.532, -4.649, 13.533], [-19.842, -1.296, 15.649], [-22.419, -0.742, 15.555], [-15.489, 0.597, 15.343], [-18.273, 0.886, 15.459], [-20.862, 1.561, 15.699], [-18.76, -3.692, 14.48], [-11.347, 2.427, 15.439], [-14.004, 3.031, 15.307], [-16.652, 3.07, 15.333], [-14.717, -2.149, 15.059], [-17.231, -1.637, 15.679], [-10.273, -0.045, 15.615], [-12.957, -0.18, 15.716], [-18.7, -2.322, 17.882], [-21.306, -1.849, 17.886], [-14.445, -0.509, 17.867], [-17.031, -0.003, 17.888], [-19.652, 0.415, 17.907], [-22.28, 0.852, 17.88], [-10.186, 1.316, 17.892], [-12.798, 1.72, 17.776], [-15.383, 2.177, 17.781], [-17.994, 2.628, 17.765], [-16.076, -2.681, 17.907], [-13.722, 4.387, 17.828], [-11.812, -0.983, 17.923], [-17.524, -3.311, 20.174], [-20.127, -2.865, 20.174], [-13.262, -1.526, 20.174], [-15.865, -1.08, 20.174], [-18.469, -0.634, 20.174], [-21.072, -0.188, 20.174], [-9.0, 0.259, 20.174], [-11.604, 0.705, 20.174], [-14.207, 1.151, 20.174], [-16.81, 1.597, 20.174], [-19.414, 2.043, 20.174], [-12.549, 3.382, 20.174], [-15.152, 3.828, 20.174], [-19.889, -1.229, 22.44], [-22.492, -0.782, 22.44], [-15.628, 0.556, 22.44], [-18.231, 1.002, 22.44], [-20.834, 1.449, 22.44], [-18.944, -3.906, 22.44], [-11.366, 2.341, 22.44], [-13.969, 2.787, 22.44], [-16.573, 3.233, 22.44], [-14.683, -2.121, 22.44], [-17.286, -1.675, 22.44], [-10.421, -0.336, 22.44], [-13.024, 0.11, 22.44]]}, "structure_relaxed_by_DFT": {"cell_angstrom": [[-4.493, 5.801, 0.0], [-10.181, -5.801, 0.0], [0.0, 0.0, 27.941]], "elements": ["Pd", "Pd", "Pd", "Pd", "Pd", "Pd", "Si", "Si", "Pd", "Pd", "Si", "Si", "Si", "Si", "Pd", "Pd", "Pd", "Pd", "Pd", "Pd", "Pd", "Pd", "Pd", "Pd", "Si", "Si", "Pd", "Pd", "Si", "Si", "Si", "Si", "Pd", "Pd", "Pd", "Pd", "Pd", "Pd", "Pd", "Pd", "Pd", "Pd", "Si", "Si", "Pd", "Pd", "Si", "Si", "Si", "Si", "Pd", "Pd", "Pd", "Pd", "Pt", "Pt", "Pt", "Pt", "Pt", "Pt", "Pt", "Pt", "Pt", "Pt", "Pt", "Pt", "Pt", "Pt", "Pt", "Pt", "Pt", "Pt", "Pt", "Pt", "Pt", "Pt", "Pt", "Pt", "Pt", "Pt", "Pt", "Pt", "Pt", "Pt", "Pt", "Pt", "Pt", "Pt", "Pt", "Pt", "Pt", "Pt", "Pt", "Pt", "Pt", "Pt", "Pt", "Pt", "Pt", "Pt", "Pt", "Pt", "Pt", "Pt", "Pt", "Pt"], "positions_angstrom": [[-10.584, -0.358, 5.5], [-3.247, -0.358, 5.5], [-5.583, 1.277, 5.825], [-8.427, -4.524, 5.825], [-11.185, -4.386, 6.166], [-8.341, 1.415, 6.166], [-9.874, -2.426, 6.376], [-7.03, 3.374, 6.376], [-12.352, -1.913, 6.878], [-5.015, -1.913, 6.878], [-3.288, 1.673, 6.707], [-10.625, 1.673, 6.707], [-14.265, -0.186, 7.255], [-6.928, -0.186, 7.255], [-4.877, 3.381, 7.457], [-7.721, -2.42, 7.457], [-9.458, -0.333, 8.05], [-2.121, -0.333, 8.05], [-4.834, 0.491, 8.306], [-12.172, 0.491, 8.306], [-10.018, -3.676, 8.591], [-7.174, 2.124, 8.591], [-2.618, 2.236, 9.062], [-9.955, 2.236, 9.062], [-11.46, -1.576, 9.264], [-4.123, -1.576, 9.264], [-3.906, 4.669, 9.742], [-6.828, -1.022, 9.66], [-4.964, 2.45, 9.833], [-7.784, -3.324, 9.77], [-1.307, 0.539, 10.221], [-8.637, 0.601, 10.291], [-9.468, -1.684, 10.526], [-6.63, 4.068, 10.597], [-3.686, 0.591, 10.96], [-11.164, 0.549, 11.015], [-6.494, 1.293, 11.284], [-9.393, -4.484, 11.054], [-11.735, -3.093, 11.616], [-8.898, 2.634, 11.678], [-4.326, 2.981, 12.231], [-7.162, -2.592, 12.079], [-13.222, -0.81, 12.028], [-5.349, -0.988, 11.571], [-8.779, -0.115, 12.688], [-0.926, -0.235, 12.621], [-9.541, -2.536, 12.862], [-6.485, 2.891, 13.447], [-2.446, 1.498, 13.472], [-10.567, 1.387, 13.389], [-11.337, -1.054, 13.345], [-3.544, -0.946, 13.221], [-6.226, -0.162, 13.477], [-8.525, -4.62, 13.507], [-19.832, -1.272, 15.605], [-22.431, -0.723, 15.558], [-15.47, 0.623, 15.265], [-18.241, 0.89, 15.404], [-20.83, 1.541, 15.527], [-18.77, -3.659, 14.448], [-11.352, 2.466, 15.381], [-14.013, 3.067, 15.233], [-16.655, 3.082, 15.266], [-14.719, -2.138, 14.933], [-17.209, -1.654, 15.601], [-10.239, 0.007, 15.505], [-12.95, -0.203, 15.647], [-18.667, -2.324, 17.791], [-21.287, -1.865, 17.804], [-14.424, -0.537, 17.774], [-16.996, -0.02, 17.773], [-19.621, 0.416, 17.79], [-22.242, 0.867, 17.774], [-10.149, 1.315, 17.782], [-12.774, 1.708, 17.678], [-15.355, 2.161, 17.666], [-17.967, 2.624, 17.672], [-16.044, -2.711, 17.787], [-13.709, 4.384, 17.754], [-11.777, -0.997, 17.82], [-17.511, -3.369, 20.047], [-20.114, -2.923, 20.047], [-13.25, -1.584, 20.047], [-15.853, -1.138, 20.047], [-18.456, -0.692, 20.047], [-21.06, -0.246, 20.047], [-8.988, 0.2, 20.047], [-11.592, 0.647, 20.047], [-14.195, 1.093, 20.047], [-16.798, 1.539, 20.047], [-19.401, 1.985, 20.047], [-12.536, 3.324, 20.047], [-15.14, 3.77, 20.047], [-19.877, -1.287, 22.314], [-22.48, -0.841, 22.314], [-15.615, 0.498, 22.314], [-18.218, 0.944, 22.314], [-20.822, 1.39, 22.314], [-18.932, -3.964, 22.314], [-11.354, 2.283, 22.314], [-13.957, 2.729, 22.314], [-16.56, 3.175, 22.314], [-14.67, -2.179, 22.314], [-17.274, -1.733, 22.314], [-10.409, -0.394, 22.314], [-13.012, 0.052, 22.314]]}, "notes_on_the_results": {"warnings": ["The first layer has been pulled out of shape. For 1 of its 13 Pt, the nearest atom of the film's other layers is 3.60 Å away, against 2.74 Å as it was laid. Parting the film just behind that layer wasn't calculated.", "By PET-MAD's energies of known phases, these two would react, by 0.08 eV an atom. This is their contact before any new phase has grown."]}, "run_times": ["search of a film's placings with PET-MAD (106 atoms): 154 s on 16 vCPUs (AMD EPYC).", "r²SCAN+rVV10 relaxation of a slab, 6 runs (52 to 106 atoms): 102 to 626 s each on 16 vCPUs (AMD EPYC, Intel Xeon)."]}